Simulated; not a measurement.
{"formula": "YSiO2N", "space_group": "C2/c", "property": "point defect", "of": {"defect": "Mg on Y's site", "site": ["Y", "4e", 0, 0.0084, 0.25]}, "method": {"name": "DD-RSH-CAM supercell at one k-point, with the atoms held where r²SCAN left them after a search in PBEsol, and corrected for its size", "program": "VASP 6.6.1, with our DFT code for the band gap and the permittivities, and pydefect 0.10.1 for the correction", "known_error": "Four deep acceptors' levels were 0.4 to 1.2 eV deeper than measured."}, "notes": ["Only the nearest neighbours are listed, so longer bonds may be left out.", "In our tests on nine oxides of Zn, Cd or main-group metals, DD-RSH-CAM's gap was always wider than the measured one, by 0.7 eV on average. So this gap may be too wide, and levels may lie nearer one edge or both than is given.", "The remaining notes are on the crystal's structure and ground state.", "The gap in r²SCAN is typically 20 to 30% too narrow, by our tests."], "caution": "Some of these results are doubtful; see the notes after them.", "values": {"host_band_gap_eV": 7.11, "stable_charges": [0, -1], "further_charges_may_be_stable": true, "transition_levels": [{"charges": "0/-1", "above_valence_band_eV": 2.19, "below_conduction_band_eV": 4.92}]}, "structure": {"cell": {"a": 7.03, "b": 12.197, "c": 18.19, "beta": 90.86}, "sites": [["Y", "4a", 0, 0, 0], ["Y", "4e", 0, 0.0084, 0.25], ["Y", "4e", 0, 0.3186, 0.25], ["Y", "4e", 0, 0.6551, 0.25], ["Y", "8f", 0.0196, 0.3344, 0.5006], ["Si", "8f", 0.0798, 0.1722, 0.6288], ["Si", "8f", 0.205, 0.2106, 0.1211], ["Si", "8f", 0.2161, 0.4562, 0.125], ["O", "8f", 0.1383, 0.1535, 0.1982], ["O", "8f", 0.1435, 0.1555, 0.042], ["O", "8f", 0.1641, 0.4841, 0.7028], ["O", "8f", 0.1663, 0.483, 0.5465], ["O", "8f", 0.1942, 0.1769, 0.708], ["O", "8f", 0.1966, 0.175, 0.5516], ["N", "8f", 0.0421, 0.0524, 0.8732], ["N", "8f", 0.0538, 0.2888, 0.8746], ["N", "8f", 0.0966, 0.3355, 0.123]], "relaxed_in": "r²SCAN", "starting_structure": "a measured one from the Crystallography Open Database"}, "ground_state": {"method": "r²SCAN", "program": "our DFT code", "energy_above_hull_meV_per_atom": 0, "magnetic_order": "none"}, "notes_on_the_results": {"notes": ["By its imaginary polar vibration the perfect crystal would distort at 0 K, and these numbers are for the undistorted form.", "Charges from +1 to −1 were calculated, in a supercell of 180 atoms whose images lie 12.2 Å apart. There, at one mean-value k-point, away from Γ, VASP relaxed ten defect structures with PBEsol, and then, with r²SCAN, the best at each charge that the defect held. A relaxation stops, often at its first step in the second functional, once it is predicted to gain under 4 meV more in the first or 8 meV in the second, and that gain is counted. One that runs out of steps may have up to 50 meV left. The size correction (after Kumagai and Oba) uses a static permittivity taken as 11 to 32 by axis. In our DFT code's perturbation theory with r²SCAN a polar vibration is imaginary, at 31i cm⁻¹, so the crystal has no static permittivity of its own, and that vibration is taken as real and very soft. Of three sites it is on the one that is lowest at a charge of −1, by 0.06 and 0.19 eV in PBEsol. Its other charges were started only there, and on another site its levels may differ. Of the five sites that Y has, only three were calculated.", "VASP then ran DD-RSH-CAM on three of the defect's structures and on the perfect cell, with the atoms held. Those are the states that were stable in r²SCAN or might become so, and the hybrid hasn't tested any other charge. The valence-band top is the perfect cell's highest level, moved by r²SCAN's step from its k-point to the true top, and the gap of 7.1 eV is DD-RSH-CAM's by our DFT code. DD-RSH-CAM's share of exact exchange falls from 100% at short range to 28% at long range, which is the inverse of the crystal's electronic permittivity, and is half way between at 0.3 Å.", "As the Fermi level rises through the gap, the defect's charge goes from 0 to −1. (0/−1) lies 2.19 eV above the valence-band top and 4.92 eV below the conduction-band bottom. No positive state was found to be stable in the gap (but no starting structure put a second hole into the first one's distortion).", "Counting from the valence-band top, the study from r²SCAN's energies, in HSE06's gap of 5.8 eV, has (0/−1) at 1.53 eV. That puts (0/−1) 4.24 eV below HSE06's conduction-band bottom. That study's energy at a charge of 0 isn't plain r²SCAN's, whose self-interaction tends to spread a carrier. The trapped hole's energy is taken from its orbital, as calculated in the same structure without that carrier.", "At a charge of −1, it has 2 O at 2.04 Å and 2 N at 2.22 Å, where Y had 4 O at 2.24 to 2.50 Å and 2 N at 2.37 Å (of which 2 O are now 2.72 to 2.79 Å away). At a charge of 0, with one unpaired electron and 77% of the atoms' spin on one N, it has 3 O at 2.00 to 2.27 Å and 2 N at 2.16 to 2.19 Å, where Y had 4 O at 2.24 to 2.50 Å and 2 N at 2.37 Å (of which 1 O is now 3.21 Å away), and lies 0.4 Å off the site.", "With self-interaction taken out, the study in r²SCAN traps a hole 1.53 eV from the valence-band top, at a charge of 0. Methods can differ by half an eV or more on such a carrier, even on one structure."]}, "run_times": {"this_property": ["Our DFT code, r²SCAN DFPT permittivity and Born charges with their ground state (60 atoms, 12 k-points, further k-points of its own for the field's response): 54 s on 16 vCPUs (Intel Xeon).", "Our DFT code, RPA@r²SCAN dielectric matrix at one q-point with its ground state (60 atoms, 3 k-points, 3,253 empty bands, 100 eV screening cutoff): 10 min on 16 vCPUs (Intel Xeon).", "Our DFT code, DD-RSH-CAM single point (60 atoms, 9 k-points): 9.6 min on 16 vCPUs (Intel Xeon).", "Our DFT code, DD-RSH-CAM's screened stand-in single point with band energies (60 atoms, 9 k-points, bands at 4 k-points): 17 min on 16 vCPUs (Intel Xeon).", "Our DFT code, r²SCAN single point (60 atoms, 12 k-points): 6 s on 16 vCPUs (AMD EPYC).", "Our DFT code, HSE06 single point with band energies (60 atoms, 9 k-points, bands at 4 k-points): 9.0 min on 16 vCPUs (AMD EPYC).", "Our DFT code, r²SCAN single point with band energies (60 atoms, 30 k-points, bands at 4 k-points): 13 s on 16 vCPUs (AMD EPYC).", "Our DFT code, r²SCAN DFPT Γ-point phonons, permittivity and Born charges with their ground state (60 atoms, 12 k-points, further k-points of its own for the field's response): 3.6 min on 16 vCPUs (AMD EPYC).", "pydefect, finite-size charge corrections, 21 runs: 2 to 4 s each on 4 vCPUs, summing to 59 s.", "Its runs, timed or not, include those on the perfect crystal, and the semilocal search for the defect's structures."]}}